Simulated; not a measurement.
{"formula": "Bi2S3", "space_group": "Pnma", "property": "relaxed structure and ground state", "method": {"name": "LDA", "program": "dft", "in_general": "The crystal is relaxed with density functional theory in a plane-wave PAW code, using LDA, the local density approximation, with spin. DFT starts from a learned potential's guess (PET-MAD or PET-OMat) where that lies near the starting structure, and from the starting structure too where the guess goes far. A few collinear magnetic orders are tried wherever a moment survives, and the relaxation keeps the starting symmetry unless such an order lowers it. All this is at 0 K, for perfectly ordered crystals, without zero-point energy, spin–orbit coupling, a Hubbard U or long-range dispersion forces.", "caveats": ["Spin–orbit coupling, which is left out, may narrow or close this gap. In our tests on 266 insulators with bismuth, pooled over methods from PBE and r²SCAN to hybrids and G₀W₀, it took 0.45 eV off the gap in the median, and up to 1.7.", "Its PAW files were made for PBE, and in tests two programs' LDA formation energies typically differed by 0.01 eV per atom, and by 0.02 in oxides."]}, "structure": {"cell": {"a": 11.012, "b": 3.94, "c": 10.833}, "sites": [["Bi", "4c", 0.0047, 0.25, 0.1756], ["Bi", "4c", 0.332, 0.25, 0.9699], ["S", "4c", 0.0499, 0.25, 0.6294], ["S", "4c", 0.219, 0.25, 0.3045], ["S", "4c", 0.3768, 0.25, 0.5573]], "relaxed_in": "LDA", "starting_structure": "a measured one from the Crystallography Open Database", "before_relaxation": {"space_group": "Pnma", "cell": {"a": 11.354, "b": 3.991, "c": 11.188}, "sites": [["Bi", "4c", 0.0167, 0.25, 0.1744], ["Bi", "4c", 0.3408, 0.25, 0.9659], ["S", "4c", 0.0492, 0.25, 0.6287], ["S", "4c", 0.2171, 0.25, 0.308], ["S", "4c", 0.3752, 0.25, 0.5575]]}}, "values": {"volume_Å3_per_atom": 23.5, "density_g_per_cm3": 7.27, "formation_energy_eV_per_atom": -0.408, "band_gap_eV": 1.09, "least_direct_gap_eV": 1.17, "magnetic_order": "none"}, "measured": ["Measured at an unlisted temperature: a = 11.354 Å, b = 3.991 Å and c = 11.188 Å (Kyono and Kimata, American Mineralogist 89, 932, 2004; COD 9003474). The relaxed volume is 7.3% smaller. In the measured cell, the relaxed fractional coordinates put every atom within 0.14 Å of its measured place."], "notes_on_the_results": {"notes": ["Relaxed Bi₂S₃: space group Pnma, 20 atoms in the primitive cell, 23.50 Å³ per atom, 7.27 g/cm³", "Neighbours: Bi1 has 7 S at 2.69 to 3.15 Å. Bi2 has 7 S at 2.63 to 3.17 Å. S1 has 5 Bi (1 at 2.63, 2 at 2.92 and 2 at 2.95 Å). S2 has 4 Bi (2 at 2.72, 1 at 2.74 and 1 at 3.15 Å). S3 has 5 Bi (2 at 2.69, 1 at 2.89 and 2 at 3.17 Å). The shortest Bi–Bi distance is 3.94 Å.", "The strongest bonds, judged by their lengths, form layers, and the shortest contact between those is Bi–S at 3.15 Å. The longer bonds between the layers would make it count as three-dimensional if all were about 0.1 Å shorter, so calling it layered says little about how firmly the layers hold.", "Formation energy: −0.408 eV per atom, from rhombohedral Bi (space group R-3m) and orthorhombic S₈ (space group Fddd).", "Magnetism: no moments survive from a start with parallel spins.", "Band gap (LDA): 1.09 eV, indirect, from a point near k = (0.28, 0, 0) to Γ. At their nearest, the two edges' k-points lie 0.16 Å⁻¹ apart. The least direct gap is 1.17 eV, at a point near k = (0, 0, 0.11). Spin–orbit coupling, which is left out, may narrow or close this gap. In our tests on 266 insulators with bismuth, pooled over methods from PBE and r²SCAN to hybrids and G₀W₀, it took 0.45 eV off the gap in the median, and up to 1.7. Here k is in the reciprocal axes of the conventional cell."]}, "run_times": {"this_calculation": ["LDA single point (20 atoms, 20 k-points, spin-polarised): 30 s on 4 vCPUs (Intel Xeon).", "LDA relaxation (20 atoms, 20 k-points, 10 steps): 65 s on 4 vCPUs (Intel Xeon).", "LDA relaxation (20 atoms, 90 k-points, 4 steps): 23 s on 16 vCPUs (Intel Xeon).", "LDA single point with band energies (20 atoms, 20 k-points, bands at 59 k-points): 22 s on 16 vCPUs (Intel Xeon).", "LDA single point with band energies, 4 runs (20 atoms, 20 k-points): from 13 s (bands at 18 k-points) to 28 s (bands at 14 k-points) on 4 vCPUs (Intel Xeon), summing to 72 s.", "Together these used 23 vCPU-minutes."]}}